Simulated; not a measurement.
{"formula": "HfZr3Fe4", "space_group": "P4/mmm", "property": "magnetic moments under pressure", "method": {"name": "r²SCAN, from cells of slightly less and more volume with the shape and atoms relaxed, at 0 K", "program": "dft", "known_error": "In our tests of r²SCAN on three strongly magnetic metals, the net moment's fall with pressure was within 12% of the measured one in two of them, but three times too small in YFe₂, and in 29 crystals whose d ln m/d ln V was 1 or more, another meta-GGA found no magnetic order in half, and typically differed by a factor of two in the rest."}, "notes": ["The values leave out spin–orbit coupling.", "The remaining notes are on the crystal's structure and ground state.", "r²SCAN puts the magnetic metals Cr, Fe and Co too low in energy beside many of their compounds, so one that has been made can seem unstable, most of all where that element is among its competing phases.", "r²SCAN can give a metal moments that are too large, or that the real one lacks, and can choose the wrong order."], "values": {"log_moment_slope_with_log_volume": 3.61, "hydrostatic_bulk_modulus_GPa": 130}, "structure": {"cell": {"a": 3.187, "c": 12.565}, "sites": [["Hf", "1a", 0, 0, 0], ["Zr", "1b", 0, 0, 0.5], ["Zr", "2g", 0, 0, 0.2487], ["Fe", "2h", 0.5, 0.5, 0.1232], ["Fe", "2h", 0.5, 0.5, 0.3744]], "relaxed_in": "r²SCAN", "starting_structure": "a calculated one from the Alexandria database"}, "ground_state": {"method": "r²SCAN", "program": "dft", "energy_above_hull_meV_per_atom": 118, "magnetic_order": "antiferromagnetic"}, "notes_on_the_results": {"notes": ["With 2% less and more volume (steps of 0.02 in ln V), and the shape and atoms relaxed, in the same magnetic order, the pressure changes by +2.77 and −2.42 GPa, which is a bulk modulus of 130 GPa. Each 1% of volume changes a by 0.32% and c by 0.35%.", "The integral of the spin density's size, which is 0.87 μB per atom, changes by −6.74% when squeezed and by +7.69% when stretched, so d ln m/d ln V is 3.61."]}, "run_times": {"this_property": ["r²SCAN relaxation in a fixed cell, 7 runs (8 atoms, 676 k-points, spin-polarised): from 23 s (1 step) to 48 s (2 steps) on 16 vCPUs (AMD EPYC), summing to 3.7 min."]}}